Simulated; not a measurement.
{"material": "amorphous Y₀.₆La₀.₄O₁.₅ on 4H-SiC", "family": "amorphous insulators on GaN and silicon carbide", "design": {"channel": "4H-SiC", "host": "Y", "guest": "La", "share": 0.4, "nitrogen": 0}, "what": "one periodic stack of partly crystallised Y₀.₆La₀.₄O₁.₅ and 4H-SiC(0001), with two interfaces", "formula": "La14Y22C120H24O66Si120", "method": "Quenched from the melt with the learned potential PET-MAD, and partly relaxed in r²SCAN with the channel's inner planes held. The barriers use this stack's line-up, HSE06 edges for the channel, and dielectric-dependent PBE0 edges for the vibrating glass. The channel is two mirrored halves, whose backs are capped with hydrogen and face each other across a gap.", "check_against_measurements": {"summary": "Barriers for holes were compared with 18 photoemission values from three groups, mostly of simple oxides on GaN. A change of insulator within one group's values was 0.63 eV off, against 1.03 eV for predicting no change, but among the metal oxides alone it was hardly better than predicting no change. Barriers for electrons failed the same check (1.6 eV off, no better than no change), and oxynitrides, the interface's own dipole and the other properties are unchecked.", "properties": {"barrier for holes": {"bar": "missed, with an error in a change of 0.63 eV, where 0.5 was allowed and predicting no change gives 1.03", "least_change_taken_as_resolved": "0.65 eV"}}, "failed": {"barrier for electrons": "an error in a change of 1.63 eV, against a bar of 0.50 and 1.60 for predicting no change"}}, "known_limit": "Against 12 measured cases on GaN and SiC, ten of this method's conduction edges were within about 0.8 eV, as often high as low. MgO's was about 3 eV too low, and that of an oxide of Al and Ti 1.5 eV too high. So a change in the barrier for electrons between insulators was no better than predicting none.", "caveats": ["By our own rule, a cell is partly crystallised if its cations' strongest Bragg peak is over half a perfect crystal's. Glassy ones have 0.15 to 0.4 of it, and some lie between.", "The hybrid's gaps of these glasses can miss those of real films by about 2 eV either way. Silica's is 9.9 eV against a measured 8.9 (Afanas'ev and Stesmans, 2000), and MgO's barriers on GaN are 2.3 eV for holes and 0.1 for electrons, against a measured 1.2 and 2.8 (Supardan and colleagues, 2019)."], "quench_ps": 13.8, "partly_crystallised": true, "strongest_bragg_peak_of_the_cations": 0.606, "barriers_ev": {"electrons": -0.131, "holes": 2.33}, "r2scan_gap_at_one_k_point_ev": 1.234, "largest_force_left_ev_angstrom": 0.078, "structure_from_learned_potential": {"lattice_angstrom": [[9.228, 5.328, 0.0], [-9.228, 5.328, 0.0], [0.0, 0.0, 45.52]], "sites_fractional": [["Si", 0.9976, 0.498, 0.6016], ["Si", 0.1673, 0.8416, 0.601], ["Si", 0.9911, 0.9958, 0.6015], ["Si", 0.1683, 0.328, 0.6032], ["Si", 0.3223, 0.6619, 0.6023], ["Si", 0.3396, 0.1677, 0.6017], ["Si", 0.4965, 0.501, 0.6029], ["Si", 0.6608, 0.8286, 0.6024], ["Si", 0.4957, 0.9928, 0.6023], ["Si", 0.6662, 0.3374, 0.6033], ["Si", 0.8388, 0.6672, 0.6029], ["Si", 0.8296, 0.1642, 0.6036], ["C", 0.1614, 0.6685, 0.5881], ["C", 0.3358, 0.001, 0.5873], ["C", 0.166, 0.1615, 0.589], ["C", 0.3293, 0.4983, 0.5887], ["C", 0.4945, 0.827, 0.5883], ["C", 0.5008, 0.3366, 0.5883], ["C", 0.6683, 0.6658, 0.5893], ["C", 0.8266, 0.9983, 0.5884], ["C", 0.6639, 0.1663, 0.59], ["C", 0.8325, 0.499, 0.5883], ["C", 0.998, 0.8341, 0.5877], ["C", 0.9994, 0.3299, 0.5894], ["Si", 0.1657, 0.6671, 0.5467], ["Si", 0.334, 0.0002, 0.5464], ["Si", 0.1666, 0.1658, 0.5471], ["Si", 0.3326, 0.4996, 0.5471], ["Si", 0.4989, 0.832, 0.5469], ["Si", 0.5003, 0.3341, 0.547], ["Si", 0.6671, 0.6665, 0.5473], ["Si", 0.8319, 0.9998, 0.5469], ["Si", 0.6663, 0.1668, 0.5475], ["Si", 0.8328, 0.4997, 0.5469], ["Si", 0.9993, 0.8332, 0.5465], ["Si", 0.9998, 0.3324, 0.5473], ["C", 0.1667, 0.5, 0.533], ["C", 0.3333, 0.8333, 0.533], ["C", 0.1667, 1.0, 0.533], ["C", 0.3333, 0.3333, 0.533], ["C", 0.5, 0.6667, 0.533], ["C", 0.5, 0.1667, 0.533], ["C", 0.6667, 0.5, 0.533], ["C", 0.8333, 0.8333, 0.533], ["C", 0.6667, 1.0, 0.533], ["C", 0.8333, 0.3333, 0.533], ["C", 0.0, 0.6667, 0.533], ["C", 0.0, 0.1667, 0.533], ["Si", 0.1667, 0.5, 0.4914], ["Si", 0.3333, 0.8333, 0.4914], ["Si", 0.1667, 1.0, 0.4914], ["Si", 0.3333, 0.3333, 0.4914], ["Si", 0.5, 0.6667, 0.4914], ["Si", 0.5, 0.1667, 0.4914], ["Si", 0.6667, 0.5, 0.4914], ["Si", 0.8333, 0.8333, 0.4914], ["Si", 0.6667, 1.0, 0.4914], ["Si", 0.8333, 0.3333, 0.4914], ["Si", 0.0, 0.6667, 0.4914], ["Si", 0.0, 0.1667, 0.4914], ["C", 0.1667, 0.6667, 0.4775], ["C", 0.3333, 0.0, 0.4775], ["C", 0.1667, 0.1667, 0.4775], ["C", 0.3333, 0.5, 0.4775], ["C", 0.5, 0.8333, 0.4775], ["C", 0.5, 0.3333, 0.4775], ["C", 0.6667, 0.6667, 0.4775], ["C", 0.8333, 0.0, 0.4775], ["C", 0.6667, 0.1667, 0.4775], ["C", 0.8333, 0.5, 0.4775], ["C", 0.0, 0.8333, 0.4775], ["C", 0.0, 0.3333, 0.4775], ["Si", 0.1667, 0.6667, 0.4361], ["Si", 0.3333, 0.0, 0.4361], ["Si", 0.1667, 0.1667, 0.4361], ["Si", 0.3333, 0.5, 0.4361], ["Si", 0.5, 0.8333, 0.4361], ["Si", 0.5, 0.3333, 0.4361], ["Si", 0.6667, 0.6667, 0.4361], ["Si", 0.8333, 0.0, 0.4361], ["Si", 0.6667, 0.1667, 0.4361], ["Si", 0.8333, 0.5, 0.4361], ["Si", 0.0, 0.8333, 0.4361], ["Si", 0.0, 0.3333, 0.4361], ["C", 1.0, 0.5, 0.4224], ["C", 0.1667, 0.8333, 0.4224], ["C", 0.0, 0.0, 0.4224], ["C", 0.1667, 0.3333, 0.4224], ["C", 0.3333, 0.6667, 0.4224], ["C", 0.3333, 0.1667, 0.4224], ["C", 0.5, 0.5, 0.4224], ["C", 0.6667, 0.8333, 0.4224], ["C", 0.5, 1.0, 0.4224], ["C", 0.6667, 0.3333, 0.4224], ["C", 0.8333, 0.6667, 0.4224], ["C", 0.8333, 0.1667, 0.4224], ["Si", 1.0, 0.5, 0.3808], ["Si", 0.1667, 0.8333, 0.3808], ["Si", 0.0, 0.0, 0.3808], ["Si", 0.1667, 0.3333, 0.3808], ["Si", 0.3333, 0.6667, 0.3808], ["Si", 0.3333, 0.1667, 0.3808], ["Si", 0.5, 0.5, 0.3808], ["Si", 0.6667, 0.8333, 0.3808], ["Si", 0.5, 1.0, 0.3808], ["Si", 0.6667, 0.3333, 0.3808], ["Si", 0.8333, 0.6667, 0.3808], ["Si", 0.8333, 0.1667, 0.3808], ["C", 0.1667, 0.6667, 0.3669], ["C", 0.3333, 0.0, 0.3669], ["C", 0.1667, 0.1667, 0.3669], ["C", 0.3333, 0.5, 0.3669], ["C", 0.5, 0.8333, 0.3669], ["C", 0.5, 0.3333, 0.3669], ["C", 0.6667, 0.6667, 0.3669], ["C", 0.8333, 0.0, 0.3669], ["C", 0.6667, 0.1667, 0.3669], ["C", 0.8333, 0.5, 0.3669], ["C", 0.0, 0.8333, 0.3669], ["C", 0.0, 0.3333, 0.3669], ["H", 0.1667, 0.6667, 0.3434], ["H", 0.3333, 0.0, 0.3434], ["H", 0.1667, 0.1667, 0.3434], ["H", 0.3333, 0.5, 0.3434], ["H", 0.5, 0.8333, 0.3434], ["H", 0.5, 0.3333, 0.3434], ["H", 0.6667, 0.6667, 0.3434], ["H", 0.8333, 0.0, 0.3434], ["H", 0.6667, 0.1667, 0.3434], ["H", 0.8333, 0.5, 0.3434], ["H", 0.0, 0.8333, 0.3434], ["H", 0.0, 0.3333, 0.3434], ["Si", 0.0031, 0.5024, 0.9996], ["Si", 0.1689, 0.8336, 0.9985], ["Si", 0.9969, 0.9992, 0.9988], ["Si", 0.1649, 0.3319, 0.9986], ["Si", 0.335, 0.6644, 0.9988], ["Si", 0.3333, 0.1668, 0.9988], ["Si", 0.5014, 0.4987, 0.0003], ["Si", 0.6665, 0.8332, 0.0027], ["Si", 0.5005, 0.0048, 0.9992], ["Si", 0.6724, 0.3389, 0.0009], ["Si", 0.8338, 0.6707, 0.9989], ["Si", 0.8284, 0.1629, 0.9998], ["C", 0.1701, 0.6678, 0.0134], ["C", 0.333, 0.0006, 0.0134], ["C", 0.1655, 0.1662, 0.0128], ["C", 0.3325, 0.4981, 0.0134], ["C", 0.4988, 0.8349, 0.0132], ["C", 0.5005, 0.3323, 0.014], ["C", 0.667, 0.6661, 0.0144], ["C", 0.8335, 0.0002, 0.0145], ["C", 0.6662, 0.1677, 0.0143], ["C", 0.8381, 0.5062, 0.0139], ["C", 0.0017, 0.8351, 0.013], ["C", 0.9984, 0.3321, 0.0132], ["Si", 0.1673, 0.667, 0.0548], ["Si", 0.3331, 0.0002, 0.0548], ["Si", 0.1664, 0.1665, 0.0546], ["Si", 0.3326, 0.4993, 0.0549], ["Si", 0.4996, 0.8336, 0.0551], ["Si", 0.4997, 0.3327, 0.0551], ["Si", 0.667, 0.6667, 0.0556], ["Si", 0.8335, 1.0, 0.0556], ["Si", 0.6664, 0.1667, 0.0553], ["Si", 0.8345, 0.5016, 0.0551], ["Si", 0.0006, 0.8337, 0.0546], ["Si", 0.9998, 0.3332, 0.0548], ["C", 0.1667, 0.5, 0.069], ["C", 0.3333, 0.8333, 0.069], ["C", 0.1667, 1.0, 0.069], ["C", 0.3333, 0.3333, 0.069], ["C", 0.5, 0.6667, 0.069], ["C", 0.5, 0.1667, 0.069], ["C", 0.6667, 0.5, 0.069], ["C", 0.8333, 0.8333, 0.069], ["C", 0.6667, 1.0, 0.069], ["C", 0.8333, 0.3333, 0.069], ["C", 0.0, 0.6667, 0.069], ["C", 0.0, 0.1667, 0.069], ["Si", 0.1667, 0.5, 0.1106], ["Si", 0.3333, 0.8333, 0.1106], ["Si", 0.1667, 1.0, 0.1106], ["Si", 0.3333, 0.3333, 0.1106], ["Si", 0.5, 0.6667, 0.1106], ["Si", 0.5, 0.1667, 0.1106], ["Si", 0.6667, 0.5, 0.1106], ["Si", 0.8333, 0.8333, 0.1106], ["Si", 0.6667, 1.0, 0.1106], ["Si", 0.8333, 0.3333, 0.1106], ["Si", 0.0, 0.6667, 0.1106], ["Si", 0.0, 0.1667, 0.1106], ["C", 0.1667, 0.6667, 0.1245], ["C", 0.3333, 0.0, 0.1245], ["C", 0.1667, 0.1667, 0.1245], ["C", 0.3333, 0.5, 0.1245], ["C", 0.5, 0.8333, 0.1245], ["C", 0.5, 0.3333, 0.1245], ["C", 0.6667, 0.6667, 0.1245], ["C", 0.8333, 0.0, 0.1245], ["C", 0.6667, 0.1667, 0.1245], ["C", 0.8333, 0.5, 0.1245], ["C", 0.0, 0.8333, 0.1245], ["C", 0.0, 0.3333, 0.1245], ["Si", 0.1667, 0.6667, 0.166], ["Si", 0.3333, 0.0, 0.166], ["Si", 0.1667, 0.1667, 0.166], ["Si", 0.3333, 0.5, 0.166], ["Si", 0.5, 0.8333, 0.166], ["Si", 0.5, 0.3333, 0.166], ["Si", 0.6667, 0.6667, 0.166], ["Si", 0.8333, 0.0, 0.166], ["Si", 0.6667, 0.1667, 0.166], ["Si", 0.8333, 0.5, 0.166], ["Si", 0.0, 0.8333, 0.166], ["Si", 0.0, 0.3333, 0.166], ["C", 1.0, 0.5, 0.1797], ["C", 0.1667, 0.8333, 0.1797], ["C", 0.0, 0.0, 0.1797], ["C", 0.1667, 0.3333, 0.1797], ["C", 0.3333, 0.6667, 0.1797], ["C", 0.3333, 0.1667, 0.1797], ["C", 0.5, 0.5, 0.1797], ["C", 0.6667, 0.8333, 0.1797], ["C", 0.5, 1.0, 0.1797], ["C", 0.6667, 0.3333, 0.1797], ["C", 0.8333, 0.6667, 0.1797], ["C", 0.8333, 0.1667, 0.1797], ["Si", 1.0, 0.5, 0.2213], ["Si", 0.1667, 0.8333, 0.2213], ["Si", 0.0, 0.0, 0.2213], ["Si", 0.1667, 0.3333, 0.2213], ["Si", 0.3333, 0.6667, 0.2213], ["Si", 0.3333, 0.1667, 0.2213], ["Si", 0.5, 0.5, 0.2213], ["Si", 0.6667, 0.8333, 0.2213], ["Si", 0.5, 1.0, 0.2213], ["Si", 0.6667, 0.3333, 0.2213], ["Si", 0.8333, 0.6667, 0.2213], ["Si", 0.8333, 0.1667, 0.2213], ["C", 0.1667, 0.6667, 0.2351], ["C", 0.3333, 0.0, 0.2351], ["C", 0.1667, 0.1667, 0.2351], ["C", 0.3333, 0.5, 0.2351], ["C", 0.5, 0.8333, 0.2351], ["C", 0.5, 0.3333, 0.2351], ["C", 0.6667, 0.6667, 0.2351], ["C", 0.8333, 0.0, 0.2351], ["C", 0.6667, 0.1667, 0.2351], ["C", 0.8333, 0.5, 0.2351], ["C", 0.0, 0.8333, 0.2351], ["C", 0.0, 0.3333, 0.2351], ["H", 0.1667, 0.6667, 0.2586], ["H", 0.3333, 0.0, 0.2586], ["H", 0.1667, 0.1667, 0.2586], ["H", 0.3333, 0.5, 0.2586], ["H", 0.5, 0.8333, 0.2586], ["H", 0.5, 0.3333, 0.2586], ["H", 0.6667, 0.6667, 0.2586], ["H", 0.8333, 0.0, 0.2586], ["H", 0.6667, 0.1667, 0.2586], ["H", 0.8333, 0.5, 0.2586], ["H", 0.0, 0.8333, 0.2586], ["H", 0.0, 0.3333, 0.2586], ["O", 0.5098, 0.2367, 0.8127], ["O", 0.5814, 0.4665, 0.8532], ["La", 0.3632, 0.321, 0.7203], ["Y", 0.0179, 0.3329, 0.6649], ["O", 0.4643, 0.4446, 0.763], ["La", 0.0439, 0.219, 0.8498], ["O", 0.3326, 0.1664, 0.963], ["O", 0.0165, 0.4833, 0.7001], ["O", 0.2542, 0.8714, 0.9029], ["O", 0.2147, 0.6086, 0.817], ["O", 0.6249, 0.9244, 0.9118], ["Y", 0.3125, 0.4914, 0.7947], ["O", 0.8186, 0.2424, 0.842], ["O", 0.8306, 0.1616, 0.6405], ["Y", 0.6679, 0.5594, 0.6663], ["O", 0.6892, 0.3507, 0.9659], ["O", 0.4884, 0.9773, 0.6382], ["O", 0.6656, 0.3485, 0.6396], ["O", 0.6509, 0.8242, 0.6387], ["O", 0.5398, 0.6593, 0.808], ["Y", 0.6988, 0.2189, 0.8001], ["La", 0.7939, 0.8876, 0.8018], ["O", 0.3741, 0.2769, 0.9051], ["La", 0.2216, 0.0912, 0.7958], ["La", 0.9908, 0.6684, 0.9295], ["O", 0.1514, 0.0761, 0.8592], ["O", 0.6101, 0.6427, 0.9094], ["O", 0.6192, 0.9961, 0.6928], ["La", 0.5501, 0.6765, 0.8649], ["O", 0.6476, 0.9965, 0.7928], ["Y", 0.3966, 0.8336, 0.9308], ["O", 0.2863, 0.7819, 0.6951], ["O", 0.2968, 0.657, 0.6379], ["O", 0.4978, 0.0104, 0.9634], ["O", 0.8588, 0.6659, 0.639], ["Y", 0.1613, 0.0531, 0.6637], ["Y", 0.2567, 0.9337, 0.7257], ["O", 0.9972, 0.4944, 0.6377], ["O", 0.0079, 0.885, 0.7811], ["O", 0.0076, 0.1365, 0.7978], ["Y", 0.8061, 0.9715, 0.6718], ["O", 0.479, 0.8639, 0.8496], ["La", 0.5417, 0.2209, 0.9316], ["La", 0.8182, 0.4583, 0.7356], ["O", 0.6183, 0.4034, 0.7037], ["O", 0.7687, 0.6414, 0.754], ["Y", 0.6199, 0.4941, 0.8037], ["Y", 0.7552, 0.8279, 0.9357], ["La", 0.4021, 0.8474, 0.8001], ["Y", 0.4062, 0.2391, 0.8585], ["Y", 0.2394, 0.7436, 0.8644], ["O", 0.7273, 0.7546, 0.6964], ["Y", 0.0807, 0.6889, 0.6665], ["Y", 0.9742, 0.8523, 0.8618], ["La", 0.1465, 0.0865, 0.9241], ["O", 0.8178, 0.9507, 0.8536], ["Y", 0.4588, 0.7687, 0.6693], ["O", 0.1595, 0.3302, 0.9624], ["La", 0.7875, 0.4305, 0.8651], ["O", 0.8171, 0.1481, 0.9645], ["O", 0.421, 0.0139, 0.7596], ["O", 0.1714, 0.827, 0.9628], ["O", 0.5744, 0.1916, 0.8793], ["O", 0.4944, 0.5083, 0.6385], ["O", 0.97, 0.9861, 0.6375], ["O", 0.011, 0.5053, 0.9638], ["O", 0.3577, 0.1665, 0.6375], ["O", 0.7762, 0.2271, 0.7507], ["La", 0.9869, 0.188, 0.7483], ["O", 0.0918, 0.702, 0.7476], ["O", 0.0522, 0.2337, 0.9021], ["O", 0.1688, 0.8673, 0.6367], ["O", 0.9405, 0.8559, 0.9087], ["O", 0.2861, 0.3268, 0.8255], ["O", 0.8311, 0.6846, 0.9632], ["O", 0.9796, 0.9949, 0.9632], ["O", 0.3465, 0.6634, 0.9629], ["O", 0.8004, 0.4494, 0.7903], ["O", 0.4033, 0.5698, 0.7037], ["O", 0.0587, 0.8575, 0.6947], ["Y", 0.5369, 0.1565, 0.6664], ["Y", 0.5838, 0.6676, 0.7375], ["O", 0.3553, 0.1174, 0.6953], ["O", 0.1709, 0.3128, 0.639], ["O", 0.332, 0.6384, 0.8938], ["Y", 0.6077, 0.996, 0.7416], ["La", 0.014, 0.682, 0.7983], ["La", 0.3649, 0.4776, 0.9284], ["O", 0.8273, 0.6976, 0.8256], ["O", 0.0026, 0.658, 0.8701], ["O", 0.182, 0.411, 0.7534], ["O", 0.8497, 0.4056, 0.9102], ["Y", 0.6618, 0.041, 0.8703], ["O", 0.2107, 0.8814, 0.8237], ["O", 0.1769, 0.0994, 0.7432], ["O", 0.4377, 0.748, 0.7533], ["Y", 0.9604, 0.312, 0.9363], ["Y", 0.9303, 0.8441, 0.7343], ["Y", 0.2255, 0.6028, 0.7276], ["O", 0.7785, 0.9243, 0.7462], ["O", 0.0088, 0.1478, 0.6935], ["O", 0.5096, 0.5018, 0.9652]]}, "structure_after_r2scan": {"lattice_angstrom": [[9.228, 5.328, 0.0], [-9.228, 5.328, 0.0], [0.0, 0.0, 45.52]], "sites_fractional": [["Si", 0.9977, 0.4974, 0.6015], ["Si", 0.1676, 0.8416, 0.6006], ["Si", 0.9931, 0.9968, 0.6012], ["Si", 0.1693, 0.3294, 0.6028], ["Si", 0.3231, 0.6628, 0.6022], ["Si", 0.3402, 0.168, 0.6015], ["Si", 0.4973, 0.5015, 0.6026], ["Si", 0.6627, 0.8291, 0.602], ["Si", 0.4967, 0.9934, 0.6022], ["Si", 0.6667, 0.3378, 0.6028], ["Si", 0.8397, 0.6674, 0.6024], ["Si", 0.8305, 0.1647, 0.6034], ["C", 0.1617, 0.6684, 0.5882], ["C", 0.3365, 0.0011, 0.5873], ["C", 0.1671, 0.1626, 0.5889], ["C", 0.3304, 0.4995, 0.5886], ["C", 0.4957, 0.8277, 0.5885], ["C", 0.5009, 0.3368, 0.5882], ["C", 0.669, 0.666, 0.5891], ["C", 0.8281, 0.9988, 0.5884], ["C", 0.6646, 0.1666, 0.5899], ["C", 0.8333, 0.499, 0.5881], ["C", 0.9988, 0.8346, 0.5874], ["C", 1.0, 0.3302, 0.5892], ["Si", 0.1657, 0.667, 0.5467], ["Si", 0.3341, 0.0002, 0.5464], ["Si", 0.1669, 0.1658, 0.547], ["Si", 0.3328, 0.4999, 0.5471], ["Si", 0.499, 0.832, 0.5469], ["Si", 0.5003, 0.3341, 0.5469], ["Si", 0.6673, 0.6664, 0.5472], ["Si", 0.8321, 0.9999, 0.5468], ["Si", 0.6664, 0.1668, 0.5475], ["Si", 0.833, 0.4997, 0.5468], ["Si", 0.9994, 0.8333, 0.5464], ["Si", 0.9998, 0.3324, 0.5472], ["C", 0.1667, 0.5, 0.533], ["C", 0.3333, 0.8333, 0.533], ["C", 0.1667, 1.0, 0.533], ["C", 0.3333, 0.3333, 0.533], ["C", 0.5, 0.6667, 0.533], ["C", 0.5, 0.1667, 0.533], ["C", 0.6667, 0.5, 0.533], ["C", 0.8333, 0.8333, 0.533], ["C", 0.6667, 1.0, 0.533], ["C", 0.8333, 0.3333, 0.533], ["C", 0.0, 0.6667, 0.533], ["C", 0.0, 0.1667, 0.533], ["Si", 0.1667, 0.5, 0.4914], ["Si", 0.3333, 0.8333, 0.4914], ["Si", 0.1667, 1.0, 0.4914], ["Si", 0.3333, 0.3333, 0.4914], ["Si", 0.5, 0.6667, 0.4914], ["Si", 0.5, 0.1667, 0.4914], ["Si", 0.6667, 0.5, 0.4914], ["Si", 0.8333, 0.8333, 0.4914], ["Si", 0.6667, 1.0, 0.4914], ["Si", 0.8333, 0.3333, 0.4914], ["Si", 0.0, 0.6667, 0.4914], ["Si", 0.0, 0.1667, 0.4914], ["C", 0.1667, 0.6667, 0.4775], ["C", 0.3333, 0.0, 0.4775], ["C", 0.1667, 0.1667, 0.4775], ["C", 0.3333, 0.5, 0.4775], ["C", 0.5, 0.8333, 0.4775], ["C", 0.5, 0.3333, 0.4775], ["C", 0.6667, 0.6667, 0.4775], ["C", 0.8333, 0.0, 0.4775], ["C", 0.6667, 0.1667, 0.4775], ["C", 0.8333, 0.5, 0.4775], ["C", 0.0, 0.8333, 0.4775], ["C", 0.0, 0.3333, 0.4775], ["Si", 0.1667, 0.6667, 0.4361], ["Si", 0.3333, 0.0, 0.4361], ["Si", 0.1667, 0.1667, 0.4361], ["Si", 0.3333, 0.5, 0.4361], ["Si", 0.5, 0.8333, 0.4361], ["Si", 0.5, 0.3333, 0.4361], ["Si", 0.6667, 0.6667, 0.4361], ["Si", 0.8333, 0.0, 0.4361], ["Si", 0.6667, 0.1667, 0.4361], ["Si", 0.8333, 0.5, 0.4361], ["Si", 0.0, 0.8333, 0.4361], ["Si", 0.0, 0.3333, 0.4361], ["C", 1.0, 0.5, 0.4224], ["C", 0.1667, 0.8333, 0.4224], ["C", 0.0, 0.0, 0.4224], ["C", 0.1667, 0.3333, 0.4224], ["C", 0.3333, 0.6667, 0.4224], ["C", 0.3333, 0.1667, 0.4224], ["C", 0.5, 0.5, 0.4224], ["C", 0.6667, 0.8333, 0.4224], ["C", 0.5, 1.0, 0.4224], ["C", 0.6667, 0.3333, 0.4224], ["C", 0.8333, 0.6667, 0.4224], ["C", 0.8333, 0.1667, 0.4224], ["Si", 1.0, 0.5, 0.3808], ["Si", 0.1667, 0.8333, 0.3808], ["Si", 0.0, 0.0, 0.3808], ["Si", 0.1667, 0.3333, 0.3808], ["Si", 0.3333, 0.6667, 0.3808], ["Si", 0.3333, 0.1667, 0.3808], ["Si", 0.5, 0.5, 0.3808], ["Si", 0.6667, 0.8333, 0.3808], ["Si", 0.5, 1.0, 0.3808], ["Si", 0.6667, 0.3333, 0.3808], ["Si", 0.8333, 0.6667, 0.3808], ["Si", 0.8333, 0.1667, 0.3808], ["C", 0.1667, 0.6667, 0.3669], ["C", 0.3333, 0.0, 0.3669], ["C", 0.1667, 0.1667, 0.3669], ["C", 0.3333, 0.5, 0.3669], ["C", 0.5, 0.8333, 0.3669], ["C", 0.5, 0.3333, 0.3669], ["C", 0.6667, 0.6667, 0.3669], ["C", 0.8333, 0.0, 0.3669], ["C", 0.6667, 0.1667, 0.3669], ["C", 0.8333, 0.5, 0.3669], ["C", 0.0, 0.8333, 0.3669], ["C", 0.0, 0.3333, 0.3669], ["H", 0.1667, 0.6667, 0.3434], ["H", 0.3333, 0.0, 0.3434], ["H", 0.1667, 0.1667, 0.3434], ["H", 0.3333, 0.5, 0.3434], ["H", 0.5, 0.8333, 0.3434], ["H", 0.5, 0.3333, 0.3434], ["H", 0.6667, 0.6667, 0.3434], ["H", 0.8333, 0.0, 0.3434], ["H", 0.6667, 0.1667, 0.3434], ["H", 0.8333, 0.5, 0.3434], ["H", 0.0, 0.8333, 0.3434], ["H", 0.0, 0.3333, 0.3434], ["Si", 0.0034, 0.5019, 0.9996], ["Si", 0.1692, 0.8335, 0.9985], ["Si", 0.9984, 0.9978, 0.9988], ["Si", 0.1651, 0.3312, 0.9984], ["Si", 0.3342, 0.6631, 0.9987], ["Si", 0.3334, 0.1666, 0.9988], ["Si", 0.5006, 0.498, 1.0], ["Si", 0.666, 0.8337, 0.0091], ["Si", 0.5007, 0.0063, 0.9989], ["Si", 0.6726, 0.3383, 0.0009], ["Si", 0.8367, 0.67, 0.9989], ["Si", 0.8279, 0.1637, 0.9998], ["C", 0.1706, 0.6676, 0.0132], ["C", 0.3334, 0.0006, 0.0132], ["C", 0.1654, 0.1655, 0.0126], ["C", 0.3328, 0.4979, 0.0132], ["C", 0.4987, 0.835, 0.0129], ["C", 0.501, 0.3329, 0.0137], ["C", 0.6678, 0.6667, 0.014], ["C", 0.8339, 0.0003, 0.0144], ["C", 0.6661, 0.1674, 0.0142], ["C", 0.8381, 0.5056, 0.0139], ["C", 0.0023, 0.8345, 0.0131], ["C", 0.9986, 0.3315, 0.013], ["Si", 0.1671, 0.6664, 0.0547], ["Si", 0.3332, 0.0006, 0.0547], ["Si", 0.1667, 0.1663, 0.0545], ["Si", 0.332, 0.4986, 0.0547], ["Si", 0.4986, 0.8337, 0.0559], ["Si", 0.4993, 0.3323, 0.0549], ["Si", 0.6672, 0.666, 0.0562], ["Si", 0.8344, 0.0008, 0.0563], ["Si", 0.6662, 0.167, 0.0552], ["Si", 0.8351, 0.5016, 0.055], ["Si", 0.0012, 0.8335, 0.0546], ["Si", 0.9997, 0.3333, 0.0547], ["C", 0.1667, 0.5, 0.069], ["C", 0.3333, 0.8333, 0.069], ["C", 0.1667, 1.0, 0.069], ["C", 0.3333, 0.3333, 0.069], ["C", 0.5, 0.6667, 0.069], ["C", 0.5, 0.1667, 0.069], ["C", 0.6667, 0.5, 0.069], ["C", 0.8333, 0.8333, 0.069], ["C", 0.6667, 1.0, 0.069], ["C", 0.8333, 0.3333, 0.069], ["C", 0.0, 0.6667, 0.069], ["C", 0.0, 0.1667, 0.069], ["Si", 0.1667, 0.5, 0.1106], ["Si", 0.3333, 0.8333, 0.1106], ["Si", 0.1667, 1.0, 0.1106], ["Si", 0.3333, 0.3333, 0.1106], ["Si", 0.5, 0.6667, 0.1106], ["Si", 0.5, 0.1667, 0.1106], ["Si", 0.6667, 0.5, 0.1106], ["Si", 0.8333, 0.8333, 0.1106], ["Si", 0.6667, 1.0, 0.1106], ["Si", 0.8333, 0.3333, 0.1106], ["Si", 0.0, 0.6667, 0.1106], ["Si", 0.0, 0.1667, 0.1106], ["C", 0.1667, 0.6667, 0.1245], ["C", 0.3333, 0.0, 0.1245], ["C", 0.1667, 0.1667, 0.1245], ["C", 0.3333, 0.5, 0.1245], ["C", 0.5, 0.8333, 0.1245], ["C", 0.5, 0.3333, 0.1245], ["C", 0.6667, 0.6667, 0.1245], ["C", 0.8333, 0.0, 0.1245], ["C", 0.6667, 0.1667, 0.1245], ["C", 0.8333, 0.5, 0.1245], ["C", 0.0, 0.8333, 0.1245], ["C", 0.0, 0.3333, 0.1245], ["Si", 0.1667, 0.6667, 0.166], ["Si", 0.3333, 0.0, 0.166], ["Si", 0.1667, 0.1667, 0.166], ["Si", 0.3333, 0.5, 0.166], ["Si", 0.5, 0.8333, 0.166], ["Si", 0.5, 0.3333, 0.166], ["Si", 0.6667, 0.6667, 0.166], ["Si", 0.8333, 0.0, 0.166], ["Si", 0.6667, 0.1667, 0.166], ["Si", 0.8333, 0.5, 0.166], ["Si", 0.0, 0.8333, 0.166], ["Si", 0.0, 0.3333, 0.166], ["C", 1.0, 0.5, 0.1797], ["C", 0.1667, 0.8333, 0.1797], ["C", 0.0, 0.0, 0.1797], ["C", 0.1667, 0.3333, 0.1797], ["C", 0.3333, 0.6667, 0.1797], ["C", 0.3333, 0.1667, 0.1797], ["C", 0.5, 0.5, 0.1797], ["C", 0.6667, 0.8333, 0.1797], ["C", 0.5, 1.0, 0.1797], ["C", 0.6667, 0.3333, 0.1797], ["C", 0.8333, 0.6667, 0.1797], ["C", 0.8333, 0.1667, 0.1797], ["Si", 1.0, 0.5, 0.2213], ["Si", 0.1667, 0.8333, 0.2213], ["Si", 0.0, 0.0, 0.2213], ["Si", 0.1667, 0.3333, 0.2213], ["Si", 0.3333, 0.6667, 0.2213], ["Si", 0.3333, 0.1667, 0.2213], ["Si", 0.5, 0.5, 0.2213], ["Si", 0.6667, 0.8333, 0.2213], ["Si", 0.5, 1.0, 0.2213], ["Si", 0.6667, 0.3333, 0.2213], ["Si", 0.8333, 0.6667, 0.2213], ["Si", 0.8333, 0.1667, 0.2213], ["C", 0.1667, 0.6667, 0.2351], ["C", 0.3333, 0.0, 0.2351], ["C", 0.1667, 0.1667, 0.2351], ["C", 0.3333, 0.5, 0.2351], ["C", 0.5, 0.8333, 0.2351], ["C", 0.5, 0.3333, 0.2351], ["C", 0.6667, 0.6667, 0.2351], ["C", 0.8333, 0.0, 0.2351], ["C", 0.6667, 0.1667, 0.2351], ["C", 0.8333, 0.5, 0.2351], ["C", 0.0, 0.8333, 0.2351], ["C", 0.0, 0.3333, 0.2351], ["H", 0.1667, 0.6667, 0.2586], ["H", 0.3333, 0.0, 0.2586], ["H", 0.1667, 0.1667, 0.2586], ["H", 0.3333, 0.5, 0.2586], ["H", 0.5, 0.8333, 0.2586], ["H", 0.5, 0.3333, 0.2586], ["H", 0.6667, 0.6667, 0.2586], ["H", 0.8333, 0.0, 0.2586], ["H", 0.6667, 0.1667, 0.2586], ["H", 0.8333, 0.5, 0.2586], ["H", 0.0, 0.8333, 0.2586], ["H", 0.0, 0.3333, 0.2586], ["O", 0.5212, 0.2351, 0.8133], ["O", 0.586, 0.4632, 0.853], ["La", 0.3695, 0.3206, 0.7203], ["Y", 0.0193, 0.3311, 0.6647], ["O", 0.4751, 0.4442, 0.7629], ["La", 0.0495, 0.2167, 0.8497], ["O", 0.3334, 0.1676, 0.9629], ["O", 0.024, 0.485, 0.7004], ["O", 0.258, 0.8637, 0.9027], ["O", 0.2236, 0.6084, 0.8164], ["O", 0.6328, 0.9173, 0.9114], ["Y", 0.3206, 0.4907, 0.7943], ["O", 0.8258, 0.2423, 0.8423], ["O", 0.8325, 0.1617, 0.6403], ["Y", 0.6716, 0.5582, 0.6654], ["O", 0.6923, 0.3486, 0.9659], ["O", 0.4914, 0.9788, 0.6382], ["O", 0.6664, 0.3502, 0.6391], ["O", 0.655, 0.8247, 0.6384], ["O", 0.5472, 0.6571, 0.8077], ["Y", 0.7093, 0.2191, 0.7998], ["La", 0.7997, 0.8864, 0.8015], ["O", 0.3761, 0.2764, 0.9046], ["La", 0.2267, 0.0897, 0.7954], ["La", 0.0005, 0.6688, 0.9292], ["O", 0.1583, 0.0757, 0.8587], ["O", 0.6168, 0.6364, 0.9086], ["O", 0.6259, 0.9934, 0.6927], ["La", 0.5608, 0.677, 0.8641], ["O", 0.6546, 0.9966, 0.7923], ["Y", 0.4062, 0.8345, 0.9301], ["O", 0.2944, 0.7817, 0.695], ["O", 0.2974, 0.6607, 0.638], ["O", 0.499, 0.0096, 0.963], ["O", 0.8598, 0.6671, 0.6385], ["Y", 0.1649, 0.0478, 0.6635], ["Y", 0.2641, 0.9313, 0.7256], ["O", 0.9979, 0.4923, 0.6377], ["O", 0.0129, 0.8835, 0.7807], ["O", 0.0138, 0.1372, 0.7977], ["Y", 0.8116, 0.971, 0.6709], ["O", 0.4868, 0.8654, 0.8496], ["La", 0.5443, 0.2249, 0.9317], ["La", 0.8232, 0.4553, 0.734], ["O", 0.626, 0.399, 0.7026], ["O", 0.7804, 0.6413, 0.7526], ["Y", 0.6255, 0.4901, 0.8038], ["Y", 0.7631, 0.8185, 0.9344], ["La", 0.4083, 0.8482, 0.7996], ["Y", 0.4119, 0.236, 0.8584], ["Y", 0.2473, 0.7388, 0.8639], ["O", 0.739, 0.7564, 0.6963], ["Y", 0.0928, 0.6883, 0.6655], ["Y", 0.9859, 0.8507, 0.8609], ["La", 0.1477, 0.088, 0.9247], ["O", 0.8272, 0.9519, 0.8531], ["Y", 0.4652, 0.7707, 0.6684], ["O", 0.1613, 0.3294, 0.9621], ["La", 0.793, 0.4293, 0.8652], ["O", 0.8168, 0.1441, 0.9646], ["O", 0.4292, 0.0144, 0.7595], ["O", 0.1705, 0.828, 0.9628], ["O", 0.5781, 0.186, 0.8801], ["O", 0.4971, 0.5108, 0.6383], ["O", 0.9759, 0.9895, 0.6373], ["O", 0.0136, 0.5049, 0.9637], ["O", 0.359, 0.1663, 0.6374], ["O", 0.7851, 0.2274, 0.7501], ["La", 0.9947, 0.1887, 0.7478], ["O", 0.1158, 0.7059, 0.7493], ["O", 0.0541, 0.2322, 0.9024], ["O", 0.1697, 0.8671, 0.6365], ["O", 0.945, 0.8529, 0.9077], ["O", 0.296, 0.3258, 0.8246], ["O", 0.8329, 0.6828, 0.963], ["O", 0.9754, 0.9904, 0.9633], ["O", 0.3525, 0.6667, 0.9627], ["O", 0.807, 0.4484, 0.7899], ["O", 0.4143, 0.5703, 0.7034], ["O", 0.0663, 0.8527, 0.6949], ["Y", 0.541, 0.1599, 0.6659], ["Y", 0.5932, 0.6676, 0.7367], ["O", 0.3594, 0.1159, 0.6952], ["O", 0.1721, 0.3171, 0.6386], ["O", 0.34, 0.636, 0.8934], ["Y", 0.6152, 0.9959, 0.7412], ["La", 0.0196, 0.6794, 0.7978], ["La", 0.3681, 0.4773, 0.9282], ["O", 0.8321, 0.6952, 0.8259], ["O", 0.0104, 0.6548, 0.8697], ["O", 0.1944, 0.4093, 0.7524], ["O", 0.854, 0.4061, 0.9105], ["Y", 0.6702, 0.0405, 0.8705], ["O", 0.2153, 0.8803, 0.8237], ["O", 0.1833, 0.0989, 0.7432], ["O", 0.4472, 0.7475, 0.7531], ["Y", 0.9604, 0.3094, 0.9367], ["Y", 0.9369, 0.8468, 0.7334], ["Y", 0.2361, 0.6034, 0.7274], ["O", 0.7847, 0.9239, 0.7462], ["O", 0.0137, 0.1452, 0.6937], ["O", 0.5158, 0.5085, 0.9649]]}, "definitions": "The barrier for holes is the channel's valence edge less the insulator's, and that for electrons is the insulator's conduction edge less the channel's. By our own rule, the glass's valence edge passes over one filled level for every 20 anions, which in oxides usually puts it 0.2 to 0.7 eV under the highest, and with nitrogen can put it further. Its conduction edge passes over up to as many empty levels that are spread over fewer than ten atoms.", "run_times": ["r²SCAN and HSE06 on the channel's crystal (8 atoms): 8 s on 16 vCPUs (Intel Xeon).", "melt, quench and vibrations of the glass with PET-MAD, 6 runs (95 atoms): 1,734 to 2,114 s each on 4 vCPUs (AMD EPYC).", "r²SCAN relaxation of the glass in the DFT code, 6 runs (95 atoms): 116 to 530 s each on 16 vCPUs (AMD EPYC, Intel Xeon).", "levels of the glass in the DFT code, once with HSE06 and twice with dielectric-dependent PBE0, 6 runs (95 atoms): 254 to 1,457 s each on 16 vCPUs (AMD EPYC, Intel Xeon).", "melt and quench of the insulator on the channel with PET-MAD, 10 runs (270 atoms): 1,200 to 3,669 s each on 16 vCPUs (AMD EPYC).", "r²SCAN relaxation of the stack in the DFT code, 10 runs (366 atoms): 205 to 463 s each on 16 vCPUs (AMD EPYC, Intel Xeon)."]}